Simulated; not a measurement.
{"material": "amorphous Zr₉₂Al₈ oxynitride with 41% N", "family": "amorphous high-κ oxides", "design": {"base": "Zr", "second": "Al", "second_percent": 8, "third": null, "third_percent": 0, "fourth": null, "fourth_percent": 0, "nitrogen": 41}, "nominal_atomic_percent": {"Al": 3.05, "N": 25.39, "O": 36.54, "Zr": 35.03}, "method": "One cell of this glass, which learned potentials quenched from the melt and DFT then relaxed. One cell's values scatter about the glass's. Springs kept the hot anions from pairing. So fast a quench leaves more disorder than a real glass has, and the composition may really crystallise or unmix. VASP then calculated the cells in r²SCAN+rVV10 at one k-point, without spin. A cell counts as relaxed if no force is over 0.15 eV/Å. A learned potential proposes how the ions follow a strain or a field, and directions in which it slides are pinned. That can leave one cell's modulus a fifth too high. The moduli are Voigt's averages, an upper bound. Neighbours are counted within 1.32 times the cation's usual distance to its three nearest anions, and their means are over the cations. The mean bond length averages each kind of bond's median. The formation energy is from the elements' crystals and molecules, whose runs had their own cutoff and k-meshes, with no correction. The electrons' responses are plain r²SCAN's. The spectrum is of independent electrons on a finer mesh, with the empty bands raised by HSE06's shift. Tauc's line is fitted where α is 30,000 to 200,000 per cm, and no gap is given where it ends well below the cells' lowest transitions. The index is at 633 nm, from ε∞ in a finite field, with that spectrum's dispersion.", "check_against_measurements": {"summary": "Against measurements on dense films and bulk glasses of oxides and oxynitrides, this method's mean error, and its root-mean-square error in a change, were: density 1% low and 5% (45 cases); Young's modulus 18% low and 21% (29 cases); index 1% high and 3% (34 cases); dielectric constant κ 3% low and 37% (76 cases); Tauc gap 13% low and 23% (31 cases, and 1 with no value). Over amorphous materials of all sorts, they were 1% high and 2% for 50 bond lengths, and 1% high and 13% for 53 coordination numbers. No formation energy or thermal conductivity was compared.", "properties": {"density": {"bar": "met", "least_change_taken_as_resolved": "12%"}, "Young's modulus": {"bar": "missed, with an error in a change of 21% (23% among films), against a bar of 11% and 64% for predicting no change", "least_change_taken_as_resolved": "26%"}, "refractive index": {"bar": "missed, with an error in a change of 4.1% among films, against a bar of 3.5% and 19% for predicting no change", "least_change_taken_as_resolved": "7%"}, "dielectric constant κ": {"bar": "missed, with an error in a change of 37% (45% among films), against a bar of 15% and 90% for predicting no change", "least_change_taken_as_resolved": "57%"}, "Tauc gap": {"bar": "missed, with an error in a change of 23%, against a bar of 9% and 39% for predicting no change", "least_change_taken_as_resolved": "26%"}, "mean bond length": {"bar": "missed, with an error in a change of 2.7% among films, against a bar of 2% and 22% for predicting no change", "least_change_taken_as_resolved": "4%"}, "mean coordination number": {"bar": "missed, with an error in a change of 13% (15% among films), against a bar of 10% and 69% for predicting no change", "least_change_taken_as_resolved": "17%"}}}, "known_limit": "In the comparison with measurements, five of nine films with much La or Zr had a calculated κ of 1.6 to 1.8 times the measured one, though two of LaLuO₃ had a third too little. So a rise in κ that comes from adding either may not be real.", "atoms_in_the_cell": {"Al": 3, "N": 25, "O": 37, "Zr": 35}, "density_g_per_cm3": 5.496, "youngs_modulus_gpa": 168.785, "mean_coordination": 6.026, "mean_bond_length_angstrom": 2.142, "formation_energy_ev_per_atom": -2.779, "static_dielectric_constant": 27.781, "refractive_index": 2.537, "tauc_gap_ev": 2.865, "bulk_modulus_gpa": 143.544, "shear_modulus_gpa": 64.717, "electronic_dielectric_constant": 5.971, "hse06_gap_between_levels_at_gamma_ev": 2.905, "failures": [], "structure_from_the_learned_potential": {"cubic_cell_side_angstrom": 10.876, "positions_angstrom": {"Al": [[2.013, 10.809, 10.034], [0.421, 4.869, 0.911], [0.171, 5.959, 4.029]], "N": [[10.797, 3.995, 7.862], [7.068, 6.335, 1.412], [8.512, 1.662, 4.72], [10.494, 1.526, 2.3], [7.829, 0.979, 1.664], [1.245, 6.647, 8.637], [0.111, 1.13, 7.15], [10.003, 5.82, 0.045], [3.821, 8.736, 6.568], [5.009, 5.4, 10.052], [3.863, 5.044, 2.574], [1.848, 10.774, 1.035], [5.538, 4.892, 5.091], [8.129, 9.566, 4.393], [0.157, 10.133, 4.166], [3.974, 7.786, 9.067], [0.987, 8.105, 6.2], [2.839, 3.682, 9.237], [7.752, 4.053, 6.728], [7.791, 4.252, 3.808], [6.775, 6.739, 6.883], [3.427, 2.613, 5.985], [6.271, 9.042, 1.538], [4.039, 5.563, 7.028], [5.319, 2.729, 3.523]], "O": [[4.054, 7.662, 1.04], [8.256, 1.22, 7.523], [2.736, 9.065, 2.759], [5.188, 0.668, 8.19], [9.953, 4.927, 5.177], [3.62, 7.101, 4.285], [9.253, 9.367, 1.706], [1.531, 5.423, 5.248], [0.271, 4.797, 2.696], [1.029, 7.424, 3.413], [0.137, 1.044, 10.065], [4.656, 0.284, 2.596], [7.503, 6.223, 9.361], [5.887, 0.959, 5.543], [5.691, 3.129, 8.446], [3.688, 10.125, 10.173], [9.072, 3.678, 1.463], [6.648, 9.388, 7.161], [1.064, 7.988, 0.818], [6.074, 0.655, 10.699], [3.643, 2.275, 0.953], [6.55, 6.978, 4.109], [9.397, 7.076, 4.016], [2.258, 1.829, 3.561], [6.611, 8.817, 9.634], [9.196, 9.564, 6.988], [2.741, 10.758, 5.236], [9.341, 8.68, 9.535], [9.412, 6.92, 6.832], [0.085, 2.71, 4.973], [8.048, 3.093, 10.032], [8.6, 0.467, 9.892], [0.636, 3.205, 0.287], [2.115, 5.472, 0.636], [1.001, 9.624, 9.089], [5.993, 3.756, 1.114], [2.403, 1.111, 8.752]], "Zr": [[9.622, 3.363, 3.472], [7.618, 7.992, 2.741], [0.694, 9.425, 2.153], [9.643, 2.81, 6.617], [7.984, 5.748, 5.387], [6.906, 1.626, 9.077], [6.312, 5.069, 8.025], [5.808, 1.809, 1.695], [1.002, 0.955, 5.203], [1.028, 2.747, 9.066], [3.911, 4.217, 0.56], [2.74, 6.762, 2.265], [4.03, 9.751, 1.286], [4.956, 9.488, 8.392], [0.324, 5.785, 6.903], [7.557, 10.794, 5.95], [6.716, 2.966, 5.108], [1.664, 1.802, 1.694], [3.882, 2.297, 7.962], [8.112, 5.016, 0.174], [3.261, 5.762, 8.894], [7.957, 7.997, 8.04], [9.018, 0.254, 3.22], [9.432, 1.928, 0.482], [5.01, 7.064, 5.844], [2.449, 8.731, 4.874], [10.845, 7.45, 10.135], [10.077, 10.777, 8.492], [9.997, 8.636, 5.282], [5.959, 5.006, 2.93], [7.586, 10.082, 0.385], [3.523, 4.493, 5.113], [4.155, 1.254, 4.423], [5.701, 7.231, 10.739], [2.159, 8.387, 7.913]]}}, "structure_relaxed_by_dft": {"cubic_cell_side_angstrom": 10.84, "positions_angstrom": {"Al": [[2.016, 10.725, 9.934], [0.439, 4.848, 0.902], [0.102, 5.966, 3.941]], "N": [[10.839, 3.99, 7.792], [6.969, 6.335, 1.546], [8.363, 1.694, 4.694], [10.67, 1.014, 2.057], [7.92, 0.941, 1.69], [1.216, 6.612, 8.725], [0.147, 1.236, 7.211], [9.949, 5.817, 0.14], [3.757, 8.741, 6.58], [5.081, 5.26, 9.967], [3.769, 4.984, 2.654], [2.093, 10.778, 0.962], [5.296, 4.825, 5.234], [8.12, 9.561, 4.417], [0.223, 10.087, 4.222], [4.129, 7.58, 8.958], [0.995, 8.012, 6.212], [2.92, 3.566, 9.183], [7.871, 4.08, 6.726], [7.672, 4.316, 3.912], [6.705, 6.588, 7.049], [3.051, 2.482, 5.922], [6.263, 9.018, 1.447], [3.357, 5.632, 6.809], [5.314, 2.744, 3.585]], "O": [[4.03, 7.628, 0.985], [8.212, 1.248, 7.484], [2.745, 9.079, 2.716], [5.222, 0.659, 8.25], [9.919, 4.841, 5.162], [3.68, 7.164, 4.233], [9.122, 9.24, 1.751], [1.445, 5.391, 5.036], [0.14, 4.751, 2.655], [1.024, 7.406, 3.352], [0.257, 0.97, 10.019], [4.774, 0.27, 2.55], [7.561, 6.371, 9.539], [5.759, 1.004, 5.633], [5.718, 3.081, 7.854], [3.661, 9.921, 9.988], [8.98, 3.521, 1.452], [6.597, 9.282, 7.033], [1.011, 8.114, 0.789], [6.107, 0.772, 10.72], [3.772, 2.289, 0.934], [6.527, 6.931, 4.241], [9.375, 7.035, 4.083], [2.32, 1.919, 3.48], [6.563, 8.874, 9.547], [9.16, 9.568, 6.99], [2.817, 10.679, 5.094], [9.224, 8.813, 9.619], [9.404, 6.882, 6.897], [10.823, 2.544, 4.807], [7.65, 3.492, 9.711], [8.589, 0.646, 9.867], [0.626, 3.169, 0.292], [2.125, 5.441, 0.647], [0.955, 9.567, 9.0], [6.038, 3.815, 1.231], [2.454, 1.035, 8.65]], "Zr": [[9.419, 3.447, 3.496], [7.534, 7.988, 2.764], [0.738, 9.613, 2.137], [9.633, 2.835, 6.552], [8.007, 5.805, 5.478], [6.852, 1.682, 9.034], [6.673, 4.879, 8.278], [5.955, 1.83, 1.734], [1.288, 1.186, 5.396], [1.06, 2.698, 8.981], [3.97, 4.225, 0.582], [2.731, 6.799, 2.275], [4.05, 9.718, 1.209], [4.922, 9.44, 8.265], [0.459, 5.788, 6.868], [7.479, 10.783, 5.956], [6.559, 3.024, 5.309], [1.809, 1.82, 1.601], [3.861, 2.227, 7.818], [8.033, 5.047, 0.35], [3.211, 5.663, 8.809], [7.915, 7.983, 8.037], [9.049, 0.235, 3.305], [9.568, 1.794, 0.557], [4.878, 6.877, 5.977], [2.429, 8.7, 4.833], [10.731, 7.47, 10.166], [10.025, 10.774, 8.48], [9.996, 8.658, 5.289], [5.879, 5.052, 3.062], [7.653, 9.991, 0.351], [3.284, 4.39, 4.912], [4.194, 1.18, 4.292], [5.64, 7.217, 10.568], [2.147, 8.299, 7.902]]}}, "run_times": ["melt and quench on the learned potential PET-MAD-S 1.6 (with VASP's single points, to correct its pressure), 6 runs (97 to 100 atoms): 6,490 to 10,380 s each on 4 vCPUs (AMD EPYC).", "r²SCAN+rVV10 relaxation in VASP, 6 runs (97 to 100 atoms): 478 to 1,102 s each on 16 vCPUs (AMD EPYC, Intel Xeon).", "r²SCAN response to a field in VASP, 4 runs (97 to 100 atoms): 1,044 to 2,534 s each on 16 vCPUs (AMD EPYC, Intel Xeon).", "r²SCAN+rVV10 force constants in VASP, 4 runs (97 to 100 atoms): 469 to 1,077 s each on 16 vCPUs (AMD EPYC, Intel Xeon).", "r²SCAN+rVV10 elastic constants in VASP, 6 runs (97 to 100 atoms): 580 to 1,134 s each on 16 vCPUs (AMD EPYC, Intel Xeon).", "HSE06 levels in VASP, 4 runs (97 to 100 atoms): 178 to 297 s each on 16 vCPUs (AMD EPYC, Intel Xeon).", "r²SCAN optical spectrum in VASP, 4 runs (97 to 100 atoms): 522 to 1,133 s each on 16 vCPUs (AMD EPYC, Intel Xeon)."]}